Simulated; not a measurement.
{"formula": "Hf4Ni15Ga", "space_group": "P4/mmm", "property": "magnetic ground state among collinear orders", "method": {"name": "r²SCAN", "program": "dft", "known_error": "On metals of V to Ni other than oxides and halides in our tests, it told rightly whether a magnet has a net moment or is an antiferromagnet in 82 of 96, made strong magnets' net moments 14% too large on average, and gave moments to 13 of 22 that have no magnetic order. Its competing phases and elements may have used any of our builds. Put on one zero, their energies agreed within 0.13 meV per atom in nine of ten, but about one magnetic run in fifty ended in another state."}, "notes": ["The moments are spins alone, and a site's is that within a sphere whose radius is about 0.4 of its atom's shortest bond.", "A label such as Ni1 counts that element's sites, in the structure's order.", "The values with spin–orbit coupling rest on a further run, with no atom moved and the spins started along c. All the others leave it out.", "Moments that are too large can reverse the polarisation's sign, as they do in iron.", "In our tests r²SCAN made most magnetic metals' net moments too large, a few by over half. A weak moment can be several times too large, and even a large one may not be real."], "caution": "Some of these results are doubtful; see the notes after them.", "structure": {"cell": {"a": 3.677, "c": 18.154}, "sites": [["Hf", "2g", 0, 0, 0.1924], ["Hf", "2g", 0, 0, 0.3975], ["Ni", "1c", 0.5, 0.5, 0], ["Ni", "2e", 0, 0.5, 0.5], ["Ni", "2h", 0.5, 0.5, 0.1947], ["Ni", "2h", 0.5, 0.5, 0.3988], ["Ni", "4i", 0, 0.5, 0.0921], ["Ni", "4i", 0, 0.5, 0.2964], ["Ga", "1a", 0, 0, 0]], "relaxed_in": "r²SCAN", "starting_structure": "a calculated one from the Alexandria database"}, "values": {"magnetic_order": "ferromagnetic", "kind_of_order_is_decided_in_this_method": false, "net_moment_μB_per_formula_unit": 0.25, "magnetisation_T": 0.012, "site_moments_μB": {"Ni1": 0.15, "Ni5": 0.05}, "spin_polarisation_at_fermi_level_percent": -61, "with_spin_orbit": {"sizes_of_spin_moments_μB": {"Ni": {"from": 0.0, "to": 0.17}}, "net_spin_moment_μB_per_formula_unit": 0.28}, "without_it_on_the_same_k_points": {"sizes_of_spin_moments_μB": {"Ni": {"from": 0.0, "to": 0.17}}, "net_spin_moment_μB_per_formula_unit": 0.29}, "list_of_orders": [{"order": "spins opposed in all of the Ni1–Ni1 pairs at 18.15 Å", "energy_meV_per_magnetic_atom": 0.0}, {"order": "parallel spins", "energy_meV_per_magnetic_atom": 0}, {"order": "no moments", "energy_meV_per_magnetic_atom": 7.5}]}, "ground_state": {"method": "r²SCAN", "program": "dft", "energy_above_hull_meV_per_atom": 13}, "notes_on_the_results": {"notes": ["By their coarse meshes of k-points, the list's energies can be several meV off.", "The polarisation is averaged over about 0.1 eV, and is negative since it favours the minority spin.", "The magnetic order is undecided, since the lowest states are too close to rank with confidence. The values are for one of them. DFT often gives a metal weak moments that the real one lacks, so this one's may not be real.", "This is the lowest state found from eight collinear starts. The list's distances and energies, per magnetic atom, are from rougher runs with fewer k-points, on the structure relaxed from parallel spins. With the full k-points, and relaxed only where that promised a gain, the best other state lies within 0.1 meV per magnetic atom of it. The atoms that count as magnetic here are 7% of the Ni."]}}